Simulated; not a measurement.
{"formula": "Ce3RuSn6", "space_group": "Cmcm", "property": "Mössbauer parameters", "of": {"nucleus": "99Ru"}, "method": {"name": "r²SCAN", "program": "dft", "known_error": "In our tests its isomer shifts missed 11 measured ones by 0.06 mm/s on average, of a range of 1.9."}, "notes": ["The parameters are for atoms at rest. Velocities are for the γ ray of 89.4 keV. The coupling is eQVzz, for the excited level's tabulated quadrupole moment Q of +231 mb (Stone, IAEA, INDC(NDS)-0833, 2021).", "The hyperfine field rests on the calculated magnetic order, leaves out its orbital and dipolar parts, which can be as large, and isn't given as a value. In our tests on two oxides, with parallel spins, it was 0.9 and 2.9 times the measured one.", "The isomer shift is against Ru metal, from the density at the nucleus by a straight line that is fitted to the measured shifts of 11 sites. Four of those are complex ions, which we calculated in salts of our own choice. We haven't compared this nucleus's calculated couplings with measured ones.", "Spin–orbit coupling is left out, which can move the gradients at and beside Ce and Sn. In our tests it moved some heavy elements' by next to nothing, and Bi's in Bi₂Se₃ by over half.", "The gradients are those of the magnetic state, whose order, uneven filling of the orbitals or slight distortion can give a site a gradient or an asymmetry that the structure's symmetry forbids.", "The remaining notes are on the crystal's structure and ground state.", "r²SCAN leaves the 4f electron of trivalent Ce at the Fermi level, which can make an insulator a metal. A partly filled 4f shell has several states in r²SCAN, and a calculation can end in one that is up to 0.1 eV per atom above the lowest.", "r²SCAN can give a metal moments that are too large, or that the real one lacks, and can choose the wrong order."], "caution": "The crystal's structure or ground state is in some doubt; see the notes after the results.", "values": {"sites": {"Ru": {"isomer_shift_mm_per_s": -0.5, "quadrupole_coupling_mm_per_s": 0.37, "Vzz_1e21_V_per_m2": 4.73, "asymmetry": 0.23, "Vzz_axis": "along c", "contact_hyperfine_field_T": null}}}, "structure": {"cell": {"a": 4.705, "b": 16.986, "c": 13.388}, "sites": [["Ce", "4c", 0, 0.1026, 0.25], ["Ce", "8f", 0, 0.1022, 0.594], ["Ru", "4c", 0, 0.3024, 0.25], ["Sn", "4c", 0, 0.4577, 0.25], ["Sn", "4c", 0, 0.7336, 0.25], ["Sn", "8f", 0, 0.2452, 0.0681], ["Sn", "8f", 0, 0.4331, 0.5776]], "relaxed_in": "r²SCAN", "starting_structure": "a calculated one from the Materials Project"}, "ground_state": {"method": "r²SCAN", "program": "dft", "energy_above_hull_meV_per_atom": 0, "magnetic_order": "antiferromagnetic", "kind_of_order_is_decided_in_this_method": false}, "notes_on_the_results": {"notes": ["At Ru the calculation gives a contact hyperfine field of size 0.8 T.", "By Löwdin's projections, Ru's d orbitals hold 7.57 electrons, and dxy + dx²−y² − (dxz + dyz)/2 − dz² is +0.16, with z along the axis of Vzz. These counts move charge from anions to cations, so they compare only between sites with like neighbours, and to about 0.03 electron. A positive imbalance makes Vzz more positive, but uneven p orbitals, which aren't counted, often outweigh it.", "The remaining notes are on the crystal's structure and ground state.", "The magnetic order is undecided, since the lowest states are too close to rank with confidence."]}, "run_times": {"this_property": ["r²SCAN single point with electric field gradients, 2 runs (40 atoms, spin-polarised): 14 min (60 k-points) and 27 min (100 k-points) on 16 vCPUs (AMD EPYC).", "r²SCAN single point (40 atoms, 96 k-points, spin-polarised): 30 min on 16 vCPUs (AMD EPYC).", "Together these used 19 vCPU-hours."]}}